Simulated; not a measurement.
{"formula": "FeRhGe2", "space_group": "Pmc2_1", "property": "altermagnetism and spin splitting", "method": {"name": "r²SCAN", "program": "dft", "known_error": "Its classing of a given order agreed with a second analysis for all 137 antiferromagnets in our tests, so it is as sure as the calculated order and structure."}, "notes": ["These values belong to the calculated collinear order, which may well not be the real one, and another order would have others.", "The remaining notes are on the crystal's structure and ground state.", "r²SCAN puts the magnetic metals Cr, Fe and Co too low in energy beside many of their compounds, so one that has been made can seem unstable, most of all where that element is among its competing phases.", "r²SCAN can give a metal moments that are too large, or that the real one lacks, and can choose the wrong order."], "structure": {"cell": {"a": 3.378, "b": 6.278, "c": 5.589}, "sites": [["Fe", "2a", 0, 0.0475, 0], ["Rh", "2b", 0.5, 0.4369, 0.0108], ["Ge", "2a", 0, 0.3234, 0.319], ["Ge", "2b", 0.5, 0.1801, 0.6881]], "relaxed_in": "r²SCAN", "starting_structure": "a calculated one from the Open Quantum Materials Database"}, "values": {"is_altermagnet": false, "largest_spin_moment_within_a_sphere_μB": 2.56, "best_other_order_less_best_altermagnet_meV_per_magnetic_atom": -97}, "ground_state": {"method": "r²SCAN", "program": "dft", "energy_above_hull_meV_per_atom": 70, "magnetic_order": "antiferromagnetic"}, "notes_on_the_results": {"notes": ["In the calculated order, spins are parallel out to 5.59 Å, and opposed in all of the Fe–Fe pairs at 6.28 Å and in all at 6.33 Å. The real crystal's pattern can be another.", "It isn't an altermagnet, since a translation takes one spin's atoms to the other's, which makes the two spins' bands the same at every k-point. Of the orders that were searched, the best altermagnet lies 97 meV per Fe higher. That compares the best order of each sort on the structure and k-points of the search's rougher runs, and so leaves out what each gains by relaxing."]}}